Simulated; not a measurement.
{"formula": "EuZn2", "space_group": "Imma", "property": "altermagnetism and spin splitting", "method": {"name": "r²SCAN", "program": "dft", "known_error": "Its classing of a given order agreed with a second analysis for all 137 antiferromagnets in our tests, so it is as sure as the calculated order and structure."}, "notes": ["These values belong to the calculated collinear order, which may well not be the real one, and another order would have others.", "In the calculated order, spins are opposed in half of the Eu–Eu pairs at 3.76 Å and in half at 3.83 Å. The real crystal's pattern can be another.", "The remaining notes are on the crystal's structure and ground state.", "r²SCAN puts Eu's filled 4f levels too high, which narrows the gap of a compound of divalent Eu or closes it, and its volume can be 5% too small.", "A non-collinear magnetic order, of which none was calculated, may be lower.", "r²SCAN can choose the wrong magnetic order in a metal."], "caution": "The crystal's structure or ground state is in some doubt; see the notes after the results.", "values": {"is_altermagnet": false, "largest_spin_moment_within_a_sphere_μB": 6.82}, "structure": {"cell": {"a": 4.624, "b": 7.508, "c": 7.46}, "sites": [["Eu", "4e", 0, 0.25, 0.0511], ["Zn", "8h", 0, 0.0652, 0.6632]], "relaxed_in": "r²SCAN", "starting_structure": "a calculated one from the Materials Project"}, "ground_state": {"method": "r²SCAN", "program": "dft", "energy_above_hull_meV_per_atom": 0, "magnetic_order": "antiferromagnetic", "kind_of_order_is_decided_in_this_method": false}, "notes_on_the_results": {"notes": ["It isn't an altermagnet, since a translation takes one spin's atoms to the other's, which makes the two spins' bands the same at every k-point. None of the orders that were searched is one.", "The remaining notes are on the crystal's structure and ground state.", "Learned potentials relaxed some other structures of this formula and put them higher, and DFT didn't calculate them, so one may still be lower.", "The magnetic order is undecided, since the lowest states are too close to rank with confidence.", "In its magnetic order, a distortion strains the crystal by up to 0.7% and shifts atoms by up to 0.01 Å, which is averaged out in the structure that is given."]}}